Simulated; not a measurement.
{"formula": "Cr5Ir6Al", "space_group": "Immm", "property": "Mössbauer parameters", "of": {"nucleus": "193Ir"}, "method": {"name": "r²SCAN", "program": "dft", "known_error": "These runs use the DFT code's usual PAW data, as the ground state did."}, "notes": ["The hyperfine field rests on the calculated magnetic order, leaves out its orbital and dipolar parts, which can be as large, and isn't given as a value. It has hardly been tested at this nucleus, and may be several times off.", "Spin–orbit coupling is left out, which can move the gradients at and beside Ir. In our tests it moved some heavy elements' by next to nothing, and Bi's in Bi₂Se₃ by over half.", "The gradients are those of the magnetic state, whose order, uneven filling of the orbitals or slight distortion can give a site a gradient or an asymmetry that the structure's symmetry forbids.", "The remaining notes are on the crystal's structure and ground state.", "r²SCAN puts the magnetic metals Cr, Fe and Co too low in energy beside many of their compounds, so one that has been made can seem unstable, most of all where that element is among its competing phases.", "r²SCAN can give a metal moments that are too large, or that the real one lacks, and can choose the wrong order.", "r²SCAN's large moments on Cr made several metals' volumes over 5% too large in our tests."], "structure": {"cell": {"a": 3.963, "b": 6.985, "c": 11.817}, "sites": [["Cr", "2a", 0, 0, 0], ["Cr", "4i", 0, 0, 0.3171], ["Cr", "4j", 0.5, 0, 0.1539], ["Ir", "4h", 0, 0.2267, 0.5], ["Ir", "8l", 0, 0.2629, 0.1673], ["Al", "2d", 0.5, 0, 0.5]], "relaxed_in": "r²SCAN", "starting_structure": "a calculated one from the Alexandria database"}, "values": {"sites": {"Ir1": {"isomer_shift_mm_per_s": 0.64, "quadrupole_splitting_mm_per_s": 2.15, "Vzz_1e21_V_per_m2": 14.0, "asymmetry": 0.08, "Vzz_axis": "along b", "contact_hyperfine_field_T": null}, "Ir2": {"isomer_shift_mm_per_s": 0.92, "quadrupole_splitting_mm_per_s": 2.4, "Vzz_1e21_V_per_m2": 15.6, "asymmetry": 0.08, "Vzz_axis": "along b", "contact_hyperfine_field_T": null}}, "mean_isomer_shift_mm_per_s": 0.83}, "ground_state": {"method": "r²SCAN", "program": "dft", "energy_above_hull_meV_per_atom": 25, "magnetic_order": "antiferromagnetic"}, "notes_on_the_results": {"notes": ["The parameters are for atoms at rest. Velocities are for the γ ray of 73 keV. The splitting has the sign of eQVzz, for the ground level's tabulated quadrupole moment Q of +751 mb (Stone, IAEA, INDC(NDS)-0833, 2021). A site's number counts its element's sites in the structure's order.", "At Ir1 the calculation gives a contact hyperfine field of size 15.5 T.", "At Ir2 the calculation gives a contact hyperfine field of size 5.2 T.", "By Löwdin's projections in the DFT code, Ir1's d orbitals hold 8.01 electrons, and dxy + dx²−y² − (dxz + dyz)/2 − dz² is −0.01, with z along the axis of Vzz; Ir2's d orbitals hold 7.99 electrons, and dxy + dx²−y² − (dxz + dyz)/2 − dz² is −0.05, with z along the axis of Vzz. These counts move charge from anions to cations, so they compare only between sites with like neighbours, and to about 0.03 electron. A positive imbalance makes Vzz more positive, but uneven p orbitals, which aren't counted, often outweigh it.", "The isomer shift is against Ir metal, from the density at the nucleus by a straight line that is fitted to the measured shifts of 7 sites. So few sites make the known error itself unsure, and five of them are complex ions, which we calculated in salts of our own choice."]}, "run_times": {"this_property": ["r²SCAN single point with electric field gradients (24 atoms, 576 k-points, spin-polarised): 2.0 min on 16 vCPUs (Intel Xeon).", "r²SCAN single point with electric field gradients on a coarser k-mesh as a check (24 atoms, 270 k-points, spin-polarised): 78 s on 16 vCPUs (Intel Xeon).", "r²SCAN single point (24 atoms, 270 k-points, spin-polarised): 2.5 min on 16 vCPUs (Intel Xeon).", "Together these used 93 vCPU-minutes."]}}